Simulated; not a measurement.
{"formula": "ZnSnP14", "space_group": "Pnma", "property": "point defect", "of": {"defect": "P vacancy", "site": ["P", "8d", 0.1434, 0.0523, 0.1242]}, "method": {"name": "DD-RSH-CAM supercell at one k-point, with the atoms held where r²SCAN left them after a search in PBEsol, and corrected for its size", "program": "VASP 6.6.1, with our DFT code for the band gap and the permittivities, and pydefect 0.10.1 for the correction"}, "notes": ["VASP then ran DD-RSH-CAM on three of the defect's structures and on the perfect cell, with the atoms held. Those are the states that were stable in r²SCAN or might become so, and the hybrid hasn't tested any other charge. The valence-band top is the perfect cell's highest level, moved by r²SCAN's step from its k-point to the true top, and the gap of 1.9 eV is DD-RSH-CAM's by our DFT code. These values leave out spin–orbit coupling, which hardly changes the ground state's gap. DD-RSH-CAM's share of exact exchange falls from 100% at short range to 10% at long range, which is the inverse of the crystal's electronic permittivity, and is half way between at 0.4 Å.", "Only the nearest neighbours are listed, so longer bonds may be left out.", "The remaining notes are on the crystal's structure and ground state.", "The gap in r²SCAN is typically 20 to 30% too narrow, by our tests."], "caution": "Some of these results are doubtful; see the notes after them.", "structure": {"cell": {"a": 12.928, "b": 9.809, "c": 10.717}, "sites": [["Zn", "4c", 0.1728, 0.25, -0.0061], ["Sn", "4c", 0.3252, 0.25, 0.5936], ["P", "4c", 0.0262, 0.25, 0.8453], ["P", "4c", 0.0951, 0.25, 0.3946], ["P", "4c", 0.3168, 0.25, 0.8468], ["P", "4c", 0.4516, 0.25, 0.2228], ["P", "8d", 0.0239, 0.5776, 0.8521], ["P", "8d", 0.0573, 0.0825, 0.7135], ["P", "8d", 0.0874, 0.5773, 0.4101], ["P", "8d", 0.1434, 0.0523, 0.1242], ["P", "8d", 0.1869, 0.0785, 0.3204]], "relaxed_in": "r²SCAN", "starting_structure": "a calculated one from the Materials Project"}, "values": {"host_band_gap_eV": 1.88, "stable_charges": [1, -1], "further_charges_may_be_stable": true, "transition_levels": [{"charges": "+1/-1", "above_valence_band_eV": 1.07, "below_conduction_band_eV": 0.81}]}, "ground_state": {"method": "r²SCAN", "program": "our DFT code", "energy_above_hull_meV_per_atom": 0, "magnetic_order": "none"}, "notes_on_the_results": {"notes": ["Charges from +3 to −1 were calculated, in a supercell of 64 atoms whose images lie 9.8 Å apart. There, at one mean-value k-point, away from Γ, VASP relaxed 17 defect structures with PBEsol, and then, with r²SCAN, the best at each charge that the defect held. A relaxation stops, often at its first step in the second functional, once it is predicted to gain under 4 meV more in the first or 8 meV in the second, and that gain is counted. One that runs out of steps may have up to 50 meV left. The size correction (after Kumagai and Oba) uses a static permittivity of 9 to 29 by axis. Of three sites it is on the one that is lowest at a charge of +1, by 0.98 and 1.50 eV in PBEsol. Its other charges were started only there, and on another site its levels may differ. Of the nine sites that P has, only three were calculated.", "As the Fermi level rises through the gap, the defect's charge seems to go from +1 to −1. (+1/−1) lies 1.07 eV above the valence-band top and 0.81 eV below the conduction-band bottom. It takes more than one electron at once (negative U), and there the charge 0 lies 0.37 eV higher.", "Counting from the valence-band top, the study from r²SCAN's energies, in HSE06's gap of 1.9 eV, has (+1/−1) at 1.01 eV. That puts (+1/−1) 0.88 eV below HSE06's conduction-band bottom.", "At a charge of +1, its 2 nearest P (at first 2.19 Å away) move about 0.3 Å inwards, and its nearest Zn (at first 2.42 Å away) moves about 0.5 Å outwards, and two P have formed a bond of 2.27 Å. At a charge of −1, one Zn atom nearby moves 1.8 Å towards the site, and then has 3 P at 2.35 to 2.49 Å.", "The study in r²SCAN has these doubts, which the hybrid hasn't tested. A separate search, for the crystal's doping limits, found this defect lower, with a formation energy at the valence-band top of 6.25 eV at a charge of −3, though perhaps on another site. So a stable charge or a level may be missing or wrong here."], "on_the_method": {"known_error": "This sort of defect wasn't checked systematically, but donors' levels deeper than 0.1 eV were 0.4 eV from measured ones on average, and anion vacancies' 0.2 eV."}}, "run_times": {"this_property": ["Our DFT code, r²SCAN DFPT permittivity and Born charges with their ground state (64 atoms, 24 k-points, further k-points of its own for the field's response): 3.5 min on 16 vCPUs (AMD EPYC).", "Our DFT code, RPA@r²SCAN dielectric matrix at one q-point with its ground state (64 atoms, 1 k-point, 5,669 empty bands, 100 eV screening cutoff): 26 min on 16 vCPUs (AMD EPYC).", "Our DFT code, DD-RSH-CAM single point (64 atoms, 4 k-points): 4.5 min on 32 vCPUs (AMD EPYC).", "Our DFT code, DD-RSH-CAM's screened stand-in single point with band energies (64 atoms, 4 k-points, bands at 1 k-point): 5.4 min on 32 vCPUs (AMD EPYC).", "Our DFT code, r²SCAN single point (64 atoms, 8 k-points): 13 s on 16 vCPUs (AMD EPYC).", "Our DFT code, HSE06 single point with band energies (64 atoms, 4 k-points, bands at 1 k-point): 4.7 min on 32 vCPUs (AMD EPYC).", "Our DFT code, r²SCAN single point with band energies (64 atoms, 3×3×3 k-mesh, bands at 4 k-points): 23 s on 16 vCPUs (AMD EPYC).", "Our DFT code, r²SCAN DFPT Γ-point phonons, permittivity and Born charges with their ground state (64 atoms, 24 k-points, further k-points of its own for the field's response): 15 min on 16 vCPUs (AMD EPYC).", "Our DFT code, r²SCAN DFPT Γ-point phonons with their ground state (64 atoms, 72 k-points): 50 min on 16 vCPUs (AMD EPYC).", "pydefect, finite-size charge corrections, 18 runs: 2 to 3 s each on 4 vCPUs, summing to 38 s.", "Its runs, timed or not, include those on the perfect crystal, and the semilocal search for the defect's structures."]}}